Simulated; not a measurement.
{"formula": "Mg3(BO3)2", "space_group": "R-3c", "property": "relaxed structure and formation energy", "method": {"name": "r²SCAN", "program": "dft", "known_error": "On oxides and halides in our tests, it missed measured formation enthalpies by 0.07 eV per atom and volumes by 1% on average. Its competing phases and elements may have used any of our builds. Put on one zero, their energies agreed within 0.13 meV per atom in nine of ten, but about one magnetic run in fifty ended in another state."}, "notes": ["The hull is built from a list of measured and predicted phases of these elements, in the same method. Most of those were relaxed by a learned potential and then loosely by DFT, which in a few left the potential's cell as it was.", "The formation energy is relative to hcp Mg, α-rhombohedral B and O₂ molecules.", "The gap in r²SCAN is typically 20 to 30% too narrow, by our tests."], "structure": {"cell": {"a": 8.016, "c": 10.94}, "sites": [["Mg", "18e", 0.3523, 0, 0.25], ["B", "12c", 0, 0, 0.1207], ["O", "36f", 0.0188, 0.1791, 0.3833]], "relaxed_in": "r²SCAN", "before_relaxation": {"source": "a guess, made by putting other elements into another crystal's structure, and relaxing or resizing it with learned potentials", "space_group": "R-3c", "cell": {"a": 8.307, "c": 11.663}, "sites": [["Mg", "18e", 0.3064, 0, 0.25], ["B", "12c", 0, 0, 0.125], ["O", "36f", 0.0004, 0.1502, 0.3742]]}}, "values": {"formation_energy_eV_per_atom": -2.712, "energy_above_hull_meV_per_atom": 172, "cohesive_energy_eV_per_atom": 5.85, "band_gap_eV": 4.95, "gap_is_direct": true, "least_direct_gap_eV": 4.95, "density_g_per_cm3": 3.12, "volume_Å3_per_atom": 9.22, "magnetic_order": "none", "dimensions_of_bonding": 3, "is_polar": false, "nearest_neighbours_Å": {"B–O": 1.37, "Mg–O": 2.07}, "neighbours": {"Mg": "8 O at 2.07 to 2.51 Å", "B": "3 O at 1.37 Å", "O": "1 B at 1.37 Å and 4 Mg at 2.07 to 2.51 Å"}, "shortest_distances_of_other_pairs_Å": {"Mg–B": 2.63, "Mg–Mg": 3.17}, "lowest_mixture_of_other_formulas": [{"formula": "Mg2B2O5", "space_group": "P2_1/c", "share_of_atoms": 0.818, "formation_energy_eV_per_atom": -2.85, "structure_is_from": "the Materials Project"}, {"formula": "MgO", "space_group": "Fm-3m", "share_of_atoms": 0.182, "formation_energy_eV_per_atom": -2.973, "structure_is_from": "the Materials Project"}], "energy_above_that_mixture_meV_per_atom": 160}, "measured": ["Measured on Mg3(BO3)2 (kotoite, Pnnm): density 3.1 g/cm³ (natural mineral).", "Measured on Mg3B2O6 (kotoite, Pnnm): density 3.11 g/cm³.", "Measured on Mg3(BO3)2 (kotoite, Pnnm): density 3.1 g/cm³.", "Measured on Mg3B2O6 (Pnnm): volume 9.29 Å³/atom (diffraction)."], "notes_on_the_results": {"notes": ["DFT reaches this structure both by itself and after a learned potential has taken the relaxation's first steps. No distortion of lower symmetry was looked for, except any that an order of spins or orbitals brings, so the crystal may be unstable against one.", "Through its 8 O, Mg shares faces with 4 Mg, edges with 4 Mg and 2 B, and corners with 4 Mg and 4 B. Through its 3 O, B shares edges with 3 Mg, and corners with 6 Mg.", "The crystal lies 172 meV per atom above another structure of this formula, a measured one (COD 9011448) in space group Pnnm. That structure has a formation energy of −2.884 eV per atom and 9.3 Å³ per atom, and is listed with 22 atoms in its primitive cell. On its own mesh of k-points, that structure's gap is 6.2 eV in r²SCAN.", "No moments survive from a start with parallel spins.", "The band gap is direct, at Γ."]}, "run_times": {"relaxation_and_ground_state": ["The learned potential PET-MAD, first guess at the structure, which DFT may not use (22 atoms): 18 s on 4 vCPUs (AMD EPYC).", "r²SCAN single point, 3 runs (22 atoms): from 14 s (54 k-points, spin-polarised) to 15 s (50 k-points, spin-polarised) on 4 vCPUs (AMD EPYC), summing to 43 s.", "r²SCAN relaxation, 3 runs (22 atoms): from 7 s (32 k-points, 2 steps) to 14 s (54 k-points, 7 steps) on 4 vCPUs (AMD EPYC), summing to 34 s.", "r²SCAN single point with band energies (22 atoms, 54 k-points, bands at 50 k-points): 7 s on 16 vCPUs (AMD EPYC).", "r²SCAN single point with band energies (22 atoms, 54 k-points, bands at 3 k-points): 9 s on 4 vCPUs (AMD EPYC).", "Together these used 8.8 vCPU-minutes."]}}